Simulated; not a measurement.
{"formula": "KTeO2Br", "space_group": "P2_1/m", "property": "orbital make-up of the electronic states", "method": {"name": "r²SCAN, with Löwdin's projections of the states", "program": "our DFT code", "known_error": "In our tests on 61 crystals, our DFT code and VASP agreed within 0.05 eV on a centre and 1 point on a share nine times in ten, but another choice of orbitals often changes a share by 10 to 60% of itself, and typically moves a centre by 0.1 eV, or by 0.3 for an early metal's d and 0.7 for a metal's p."}, "notes": ["Our DFT code projects the states on free atoms' orbitals, made orthogonal by Löwdin's method, and our own script averages over energy, so counts and shares are approximate.", "A shell's centre is the mean energy of the middle 80% of its filled states, over all its element's atoms, and its marks are the means around their 10% and 90% points. Its count includes its share of the bonds, so a formally empty shell has one too.", "What a shell has below the lowest energy that is counted, as in the 2s bands of N, O and F, is left out, so its count can be short.", "Energies are from the valence-band top, and states are counted down to −12 eV, or −17 for K 3p and Te 5s. A shell may have gaps between its marks, so its centre is a mean and needn't be a level. Weight in a distant band can pull a mark far out, and the centre too.", "The shares of the highest filled and the lowest empty state are means over any states that are degenerate with them. Those within 0.3 eV can differ, since a flatter band nearby can outweigh that state.", "The rest of the states lies in shells that aren't named, such as most elements' outer s, or in no orbital, as between the atoms. Most metals' empty p shells aren't projected on, so their neighbours' counts and shares take in part of that weight.", "These states are calculated without spin–orbit coupling, which would split Br 4p and Te 5p.", "The remaining notes are on the crystal's structure and ground state.", "The gap in r²SCAN is typically 20 to 30% too narrow, by our tests.", "With spin–orbit coupling a gap in r²SCAN is usually too narrow, so it needn't be nearer the real one than the gap without."], "values": {"filled_shells": {"K 3p": {"electrons_per_atom": 6.0, "centre_eV": -11.74, "lower_mark_eV": -11.8, "upper_mark_eV": -11.6}, "Te 5s": {"electrons_per_atom": 1.4, "centre_eV": -8.81, "lower_mark_eV": -11.2, "upper_mark_eV": -1.3}, "Te 5p": {"electrons_per_atom": 1.9, "centre_eV": -4.48, "lower_mark_eV": -7.1, "upper_mark_eV": -1.8}, "Br 4p": {"electrons_per_atom": 5.7, "centre_eV": -0.65, "lower_mark_eV": -1.8, "upper_mark_eV": -0.2}, "O 2p": {"electrons_per_atom": 5.0, "centre_eV": -3.01, "lower_mark_eV": -6.9, "upper_mark_eV": -1.2}}, "shares_within_0.3_eV_of_the_valence_band_top_percent": {"Br 4p": 82, "O 2p": 10, "Te 5s": 4, "Te 5p": 2, "the rest": 1}, "shares_within_0.3_eV_of_the_conduction_band_bottom_percent": {"Te 5p": 64, "O 2p": 17, "Br 4p": 4, "the rest": 16}, "shares_of_the_highest_filled_state_percent": {"Br 4p": 99, "O 2p": 1, "the rest": 1}, "shares_of_the_lowest_empty_state_percent": {"Te 5p": 66, "O 2p": 15, "Br 4p": 3, "the rest": 16}}, "structure": {"cell": {"a": 7.172, "b": 4.147, "c": 7.912, "beta": 99.08}, "sites": [["K", "2e", 0.207, 0.25, 0.4183], ["Te", "2e", 0.1532, 0.25, 0.9184], ["Br", "2e", 0.5221, 0.25, 0.7591], ["O", "2e", 0.0279, 0.25, 0.701], ["O", "2e", 0.933, 0.25, 0.0537]], "relaxed_in": "r²SCAN", "starting_structure": "a calculated one from the Alexandria database"}, "ground_state": {"method": "r²SCAN", "program": "our DFT code", "energy_above_hull_meV_per_atom": 82, "magnetic_order": "none"}, "notes_on_the_results": {"notes": ["The highest energy at which K 3p holds most of the states is −11.57 eV, and the next band begins 0.45 eV above that."]}, "run_times": {"this_property": ["Our DFT code, r²SCAN single point with density of states (10 atoms, 96 k-points, 784-point k-mesh for the density of states): 12 s on 16 vCPUs (AMD EPYC)."]}}